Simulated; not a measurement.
{"formula": "LaPrO2Te", "space_group": "I4mm", "property": "refractive index and optical absorption", "method": {"name": "r²SCAN by independent particles, moved to HSE06's gap, without excitons, local fields, phonons or spin–orbit coupling", "program": "our DFT code", "known_error": "We have no test with 4f electrons held in the core, and in our tests on 54 other crystals with direct gaps over 1.2 eV, it missed the refractive index measured below the gap by 3% on average."}, "notes": ["The onsets share the error of HSE06's gap. In our tests on six semiconductors with 4f electrons in the core, HSE06's gap was narrower than the measured one, mostly an edge of absorption, by 0.35 eV on average and by up to 0.6.", "The remaining notes are on the crystal's structure and ground state.", "Pr is calculated as trivalent, with its 4f electrons held in the core, so their moment and levels are left out. Its PAW file is pslibrary's, regenerated with an added f projector that was set by agreement with VASP.", "Pr's filled 4f level can really lie above the anions' bands, and narrow the gap greatly.", "The gap in r²SCAN is usually too narrow, unless a real 4f level lies inside it.", "With spin–orbit coupling a gap in r²SCAN is usually too narrow, so it needn't be nearer the real one than the gap without.", "The ground state's values with spin–orbit coupling are our DFT code's without it, plus the changes that VASP finds in r²SCAN, since our DFT code can't add it with our PAW files that hold 4f electrons in the core."], "caution": "The crystal's structure or ground state is in some doubt; see the notes after the results.", "structure": {"cell": {"a": 4.114, "c": 13.112}, "sites": [["La", "2a", 0, 0, 0], ["Pr", "2a", 0, 0, 0.3187], ["O", "4b", 0, 0.5, 0.4098], ["Te", "2a", 0, 0, 0.6629]], "relaxed_in": "r²SCAN", "starting_structure": "a calculated one from the Alexandria database"}, "values": {"refractive_index_at_long_wavelengths": 2.46, "electronic_permittivity": 6.06, "refractive_index_at_589_nm": 2.63, "refractive_index_at_589_nm_by_polarisation": {"across c": 2.71, "along c": 2.47}, "birefringence_at_long_wavelengths": 0.162, "birefringence_at_589_nm": 0.236, "abbe_number": 10, "onset_of_direct_absorption_at_1_per_μm_eV": 3.0, "onset_above_band_gap_eV": 0.44, "onset_of_direct_absorption_at_10_per_μm_eV": 3.14, "direct_absorption_at_589_nm_per_μm": 0, "efficiency_of_an_ideal_solar_cell_0.5_μm_thick_by_direct_absorption_percent": 3.8}, "ground_state": {"method": "r²SCAN", "program": "our DFT code", "energy_above_hull_meV_per_atom": 0, "magnetic_order_without_4f_moments": "none"}, "notes_on_the_results": {"notes": ["Every transition is moved up by 0.38 eV, which makes the least direct gap 3.00 eV, as in HSE06. The band gap in HSE06 is 2.56 eV, and without phonons nothing is absorbed between the two.", "The transition across r²SCAN's least direct gap, at Γ, is allowed: its Kane energy 2|p|²/m is 2.74 eV, as a mean over polarisations (4.1 across c and 0.00 along c). That is summed over the 2 transitions within about 0.03 eV of the lowest.", "Some polarisation reaches 1 per μm at 3.00 eV, and at 3.68 eV all of them do, a spread of 0.68 eV. By axis, it is first reached at 3.00 eV across c and 3.68 eV along c.", "Up to 10 eV, the mean ε₂, smoothed by 0.1 eV, has peaks of 12 at 5.2 eV, 9.3 at 6.4 eV and 5.2 at 9.2 eV.", "Sunlight (AM1.5G) offers 5.5 mA/cm² above the band gap of 2.56 eV, of which a film 500 nm thick on a mirror, with no reflection at its front, absorbs 1.8 by direct transitions. With only the radiative loss of a perfect absorber with that gap, a film's efficiency would be 3.8%. With so indirect a gap a real film also absorbs with a phonon's help, as silicon does, and could be far more efficient.", "If p, d or f levels of Te form a band edge, spin–orbit coupling mixes them, which can shrink the spread between polarisations. The 4f electrons of Pr are held in the core, so every transition from or to them is missing, and the real crystal can absorb light below these onsets. r²SCAN misplaces the f levels of La, so the transitions from or to them are unreliable.", "Spin–orbit coupling, which is left out, narrows the least direct gap by an estimated 0.26 eV, and may move the onsets by as much. The Abbe number would be lower, with the edge so near to blue light.", "The remaining notes are on the crystal's structure and ground state.", "The ground state's band edges weren't searched for again with spin–orbit coupling, so its gap with that may be too wide."]}, "run_times": {"this_property": ["Our DFT code, HSE06 single point with band energies (5 atoms, 147 k-points, bands at 6 k-points): 15 min on 16 vCPUs (Intel Xeon).", "Our DFT code, r²SCAN single point with independent-particle optics (5 atoms, 147 k-points, 64 bands, k·p interpolation between the k-points): 31 s on 4 vCPUs (Intel Xeon).", "Our DFT code, r²SCAN single point with independent-particle optics (5 atoms, 147 k-points, 1 k-point for the optics, 28 empty bands): 14 s on 4 vCPUs (Intel Xeon).", "Together these used 3.9 vCPU-hours."]}}